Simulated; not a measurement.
{"formula": "Sr2IrGa3", "space_group": "P6_3/mmc", "property": "Bader charges", "method": {"name": "r²SCAN, with Bader's analysis of the density", "program": "our DFT code", "known_error": "In our tests on over 100 crystals, our DFT code's and VASP's mean charges of an element differed by 0.01 e in the median, and by about 0.3 e at most, in perchlorates, where our DFT code's match a calculation with all the electrons."}, "notes": ["A Bader charge is not an oxidation state: in a salt it's usually smaller, and in an alloy it also counts how the atoms share the space.", "Our own script averages the atoms' charges, and gives any maximum of the density on a bond between two like atoms of a non-metal or metalloid to those atoms.", "Electrons between the atoms, as in an electride, count as an atom's unless the density has a maximum there.", "The values leave out spin–orbit coupling."], "values": {"mean_charges_e": {"Sr": 1.28, "Ir": -1.53, "Ga": -0.34}, "mean_basin_volumes_Å3": {"Sr": 18.4, "Ir": 27.0, "Ga": 21.1}}, "structure": {"cell": {"a": 5.792, "c": 8.75}, "sites": [["Sr", "4f", "1/3", "2/3", 0.0496], ["Ir", "2a", 0, 0, 0], ["Ga", "6h", 0.8464, 0.6928, 0.25]], "relaxed_in": "r²SCAN", "starting_structure": "a calculated one from the Alexandria database"}, "ground_state": {"method": "r²SCAN", "program": "our DFT code", "energy_above_hull_meV_per_atom": 35, "magnetic_order": "none"}, "run_times": {"this_property": ["Our DFT code, r²SCAN single point with Bader charges (12 atoms, 486 k-points): 37 s on 4 vCPUs (AMD EPYC)."]}}